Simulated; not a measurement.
{"formula": "Na2HBO2", "space_group": "Cmcm", "property": "band gap", "method": {"name": "HSE06, without phonons or spin–orbit coupling, but for the values that name the coupling", "program": "dft"}, "notes": ["HSE06's band edges were sought on its k-mesh, at points where the ground state's bands lie at or near their edges, and where its own levels pointed to a narrower gap. So a place that symmetry doesn't fix is usually taken from those bands, and is only rough.", "Coordinates of k are in the reciprocal axes of the conventional cell."], "values": {"band_gap_eV": 6.18, "gap_type": "indirect", "valence_top_at": "near k = (0, 0, 0.22)", "conduction_bottom_at": "near k = (0, 0.4, 0)", "least_direct_gap_eV": 6.24, "least_direct_gap_at": "near k = (0, 0.37, 0)", "band_gap_with_spin_orbit_eV": 6.18}, "structure": {"cell": {"a": 10.089, "b": 5.584, "c": 4.825}, "sites": [["Na", "8g", 0.1592, 0.1859, 0.25], ["H", "4c", 0, 0.4522, 0.25], ["B", "4c", 0, 0.6762, 0.25], ["O", "8g", 0.1209, 0.7793, 0.25]], "relaxed_in": "r²SCAN", "starting_structure": "a calculated one from the Alexandria database"}, "ground_state": {"method": "r²SCAN", "program": "dft", "energy_above_hull_meV_per_atom": 72, "band_gap_eV": 5.21, "magnetic_order": "none"}, "notes_on_the_results": {"notes": ["Spin–orbit coupling doesn't change the gap in r²SCAN on this structure, and so is taken not to change HSE06's."], "on_the_method": {"known_error": "In our tests on 19 crystals other than halides to which it gave over 6 eV, HSE06 missed the measured gap, mostly an edge of absorption, by 0.65 eV on average, and was usually too narrow."}}, "run_times": {"this_property": ["HSE06 single point with band energies (12 atoms, 48 k-points, bands at 7 k-points): 11 s on 16 vCPUs (Intel Xeon).", "r²SCAN+SOC single point with band energies (12 atoms, 72 k-points, with a search for the band edges over many further k-points): 9 s on 16 vCPUs (Intel Xeon).", "Together these used 5.3 vCPU-minutes.", "Of these, the runs added for a study of the band edges with spin–orbit coupling (methods run: r²SCAN+SOC) used 2.4 vCPU-minutes.", "A calculation may also rest on runs that weren't added for it."]}}